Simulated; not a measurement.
{"formula": "Ra3SrCa2W2O12", "space_group": "R3", "property": "electric field gradients and quadrupole couplings", "method": {"name": "r²SCAN", "program": "dft", "known_error": "In our tests on 74 crystals, 83 quadrupole couplings of various elements lay typically 10% from the measured ones, and within 25% four times in five, though small ones can be far off."}, "notes": ["The gradients are for atoms at rest. Vzz is the tensor's principal value of largest size. A coupling is the size of eQVzz/h, for the isotope's tabulated quadrupole moment Q (Stone, IAEA, INDC(NDS)-0833, 2021). A site's number counts its element's sites in the structure's order.", "Spin–orbit coupling is left out, which can move the gradients at and beside W. In our tests it moved some heavy elements' by next to nothing, and Bi's in Bi₂Se₃ by over half.", "The remaining notes are on the crystal's structure and ground state.", "Nearly all the compounds of Ra from which the hull is built are copies of like elements' compounds, so a missing competing phase is likelier than usual.", "In a wide-gap oxide of Ti, V, Nb, Ta, Mo or W, the gap in r²SCAN is typically 0 to 15% below the measured edge of absorption, by our tests."], "values": {"sites": {"Ra1": {"Vzz_1e21_V_per_m2": 7.53, "asymmetry": 0.0}, "Ra2": {"Vzz_1e21_V_per_m2": 4.19, "asymmetry": 0.0}, "Ra3": {"Vzz_1e21_V_per_m2": -0.95, "asymmetry": 0.01}, "Sr": {"Vzz_1e21_V_per_m2": 2.05, "asymmetry": 0.0, "isotope": "87Sr", "quadrupole_coupling_size_MHz": 15.1, "highest_NQR_line_MHz": 2.52}, "Ca1": {"Vzz_1e21_V_per_m2": 1.03, "asymmetry": 0.0, "isotope": "43Ca", "quadrupole_coupling_size_MHz": 1.02, "highest_NQR_line_MHz": 0.218}, "Ca2": {"Vzz_1e21_V_per_m2": -0.37, "asymmetry": 0.0, "isotope": "43Ca", "quadrupole_coupling_size_MHz": 0.362, "highest_NQR_line_MHz": 0.078}, "W1": {"Vzz_1e21_V_per_m2": 1.3, "asymmetry": 0.0}, "W2": {"Vzz_1e21_V_per_m2": -1.83, "asymmetry": 0.0}, "O1": {"Vzz_1e21_V_per_m2": -1.26, "asymmetry": 0.71, "Vzz_axis": "at 85° to its shortest bond (to W)", "isotope": "17O", "quadrupole_coupling_size_MHz": 0.779, "highest_NQR_line_MHz": 0.216}, "O2": {"Vzz_1e21_V_per_m2": -0.54, "asymmetry": 0.69, "Vzz_axis": "at 84° to its shortest bond (to W)", "isotope": "17O", "quadrupole_coupling_size_MHz": 0.333, "highest_NQR_line_MHz": 0.093}, "O3": {"Vzz_1e21_V_per_m2": -1.22, "asymmetry": 0.58, "Vzz_axis": "at 76° to its shortest bond (to W)", "isotope": "17O", "quadrupole_coupling_size_MHz": 0.755, "highest_NQR_line_MHz": 0.214}, "O4": {"Vzz_1e21_V_per_m2": 0.38, "asymmetry": 0.8, "Vzz_axis": "at 16° to its shortest bond (to W)", "isotope": "17O", "quadrupole_coupling_size_MHz": 0.238, "highest_NQR_line_MHz": 0.065}}}, "structure": {"cell": {"a": 5.977, "c": 29.149}, "sites": [["Ra", "3a", 0, 0, 0], ["Ra", "3a", 0, 0, 0.2495], ["Ra", "3a", 0, 0, 0.4995], ["Sr", "3a", 0, 0, 0.752], ["Ca", "3a", 0, 0, 0.1236], ["Ca", "3a", 0, 0, 0.6256], ["W", "3a", 0, 0, 0.3758], ["W", "3a", 0, 0, 0.8736], ["O", "9b", 0.0301, 0.4862, 0.0044], ["O", "9b", 0.0321, 0.4991, 0.5017], ["O", "9b", 0.1257, 0.7581, 0.0803], ["O", "9b", 0.1679, 0.8049, 0.5787]], "relaxed_in": "r²SCAN", "starting_structure": "a guess, made by putting other elements into another crystal's structure, with its cell estimated from like compounds, by learned potentials and a fit to DFT's volumes"}, "ground_state": {"method": "r²SCAN", "program": "dft", "energy_above_hull_meV_per_atom": 18, "magnetic_order": "none"}, "notes_on_the_results": {"notes": ["By Löwdin's projections, O1's p orbital along the axis of Vzz holds 1.68 electrons, and the two across it 1.64 each on average; O2's p orbital along the axis of Vzz holds 1.66 electrons, and the two across it 1.65 each on average; O3's p orbital along the axis of Vzz holds 1.67 electrons, and the two across it 1.65 each on average. These counts move charge from anions to cations, so they compare only between sites with like neighbours, and to about 0.03 electron. In our tests an imbalance of under 0.2 electron followed the gradient poorly.", "We haven't compared a gradient at Ra1, Ra2, Ra3, W1 and W2 with measurement, so the known error doesn't cover it.", "The remaining notes are on the crystal's structure and ground state.", "The crystal's relaxation began in space group P1 with 20 atoms in the primitive cell, and ended within 0.03 Å of the higher symmetry of space group R3."]}, "run_times": {"this_property": ["r²SCAN single point with electric field gradients (20 atoms, 140 k-points): 58 s on 16 vCPUs (Intel Xeon).", "r²SCAN single point (20 atoms, 140 k-points): 68 s on 16 vCPUs (Intel Xeon).", "Together these used 34 vCPU-minutes."]}}